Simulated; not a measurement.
{"formula": "LaGaOS2", "space_group": "Pbcm", "property": "point defect", "of": {"defect": "F on S's site", "site": ["S", "4d", 0.3427, 0.5096, 0.25]}, "method": {"name": "HSE06 supercell at one k-point, with the atoms held where r²SCAN left them after a search in PBEsol, and corrected for its size", "program": "VASP 6.6.1, with our DFT code for the band gap and the permittivities, and pydefect 0.10.1 for the correction"}, "notes": ["Only the nearest neighbours are listed, so longer bonds may be left out.", "The remaining notes are on the crystal's structure and ground state.", "A real form can lie above another if it is made at high pressure or temperature. DFT can also misrank two forms, as r²SCAN puts rutile above anatase, and hcp Co above bcc.", "The gap in r²SCAN is typically 20 to 30% too narrow, by our tests."], "caution": "Some of these results are doubtful; see the notes after them.", "values": {"host_band_gap_eV": 3.04, "stable_charges": [1, -1], "transition_levels": [{"charges": "+1/-1", "above_valence_band_eV": 2.24, "below_conduction_band_eV": 0.8}]}, "structure": {"cell": {"a": 5.791, "b": 11.51, "c": 5.574}, "sites": [["La", "4d", 0.1501, 0.1075, 0.25], ["Ga", "4d", 0.4815, 0.8351, 0.25], ["O", "4c", 0.3758, 0.25, 0], ["S", "4d", 0.0999, 0.8452, 0.25], ["S", "4d", 0.3427, 0.5096, 0.25]], "relaxed_in": "r²SCAN", "starting_structure": "a calculated one from the Materials Project"}, "ground_state": {"method": "r²SCAN", "program": "our DFT code", "energy_above_hull_meV_per_atom": 13, "magnetic_order": "none"}, "notes_on_the_results": {"notes": ["Charges from +1 to −1 were calculated, in a supercell of 80 atoms whose images lie 11.6 Å apart. There, at one mean-value k-point, away from Γ, VASP relaxed 13 defect structures with PBEsol, and then, with r²SCAN, the best at each charge that the defect held. A relaxation stops, often at its first step in the second functional, once it is predicted to gain under 4 meV more in the first or 8 meV in the second, and that gain is counted. One that runs out of steps may have up to 50 meV left. The size correction (after Kumagai and Oba) uses a static permittivity of 16 to 33 by axis. Of two sites it is on the one that is lowest at a charge of +1, by 0.36 eV in PBEsol. Its other charges were started only there, and on another site its levels may differ.", "VASP then ran HSE06 on four of the defect's structures and on the perfect cell, with the atoms held. Those are the states that were stable in r²SCAN or might become so, and the hybrid hasn't tested any other charge. The valence-band top is the perfect cell's highest level, moved by r²SCAN's step from its k-point to the true top, and the gap of 3.0 eV is HSE06's by our DFT code.", "As the Fermi level rises through the gap, the defect's charge goes from +1 to −1. (+1/−1) lies 2.24 eV above the valence-band top and 0.80 eV below the conduction-band bottom. It takes more than one electron at once (negative U), and there the charge 0 lies 0.34 eV higher.", "Counting from the valence-band top, the study from r²SCAN's energies, in the same gap, has (+1/−1) at 2.17 eV.", "At a charge of +1, it has 1 Ga at 1.89 Å, where S had 1 Ga at 2.25 Å and 2 La at 3.07 to 3.15 Å (of which 2 La are now 3.40 to 3.49 Å away), and lies 0.6 Å off the site. At a charge of −1, it has 2 La at 2.25 to 3.20 Å, where S had 1 Ga at 2.25 Å and 2 La at 3.07 to 3.15 Å (of which 1 Ga is now 3.08 Å away), and lies 1.2 Å off the site.", "Much of the conduction-band bottom lies on La, whose 4f levels r²SCAN misplaces, so the defect's levels are less sure than usual. Not every starting structure settled in the search for a distortion that traps an electron at a charge of +1, so a lower state at a charge of 0 may have been missed.", "HSE06 often makes so wide a gap too narrow, by a few tenths of an eV or, in the widest, by over 2 eV, so levels may lie further from one edge or both than is given, and one just inside the true gap may be missed.", "The remaining notes are on the crystal's structure and ground state.", "The crystal lies 13 meV per atom above another structure of this formula, one built by analogy with a form of LaGaOSe₂, in space group Pca2_1."], "on_the_method": {"known_error": "Twenty donors' levels were 0.13 eV from measured ones on average, but the eight deeper than 0.1 eV were 0.3 off and the worst 1.2."}}, "run_times": {"this_property": ["Our DFT code, r²SCAN single point (20 atoms, 24 k-points): 19 s on 4 vCPUs (Intel Xeon).", "Our DFT code, HSE06 single point with band energies (20 atoms, 24 k-points, bands at 3 k-points): 2.1 min on 16 vCPUs (AMD EPYC).", "Our DFT code, r²SCAN single point with band energies (20 atoms, 64 k-points, bands at 4 k-points): 35 s on 4 vCPUs (Intel Xeon).", "Our DFT code, r²SCAN DFPT Γ-point phonons, permittivity and Born charges with their ground state (20 atoms, 48 k-points, further k-points of its own for the field's response): 75 s on 16 vCPUs (AMD EPYC).", "pydefect, finite-size charge corrections, 27 runs: 1 to 4 s each on 4 vCPUs, summing to 66 s.", "Its runs, timed or not, include those on the perfect crystal, and the semilocal search for the defect's structures."]}}